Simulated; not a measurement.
{"formula": "KLi6BiO6", "space_group": "R-3m", "property": "Seebeck coefficient against doping and temperature", "of": {"carriers": "holes"}, "method": {"name": "Boltzmann equation at a constant relaxation time, on HSE06's bands with spin–orbit coupling", "program": "The DFT code and BoltzTraP2 26.3.1", "known_error": "In our only tests with gaps over 1 eV in r²SCAN, on three oxides and TiCoSb, whose gaps reach 2.2 eV, it fell short of all 14 measured coefficients, typically by a third. Our tests had bands that were fitted to HSE06's levels at fewer k-points."}, "notes": ["Each mass is that of one parabolic band with as many holes and the same conductivity or Seebeck coefficient.", "The values without an axis are for grains of all orientations side by side.", "While one sign of carrier conducts, the coefficient depends on how the relaxation time changes with energy, and not on its length. The second set of values has scattering in proportion to the density of states, which in doped crystals missed measurements by more, nearly always falling short, and sometimes had the wrong sign.", "Doping only moves the Fermi level in the static crystal's bands, which is crude at 10²¹ per cm³. Phonon drag and polarons are left out, and whether the crystal can be so doped or so heated isn't calculated.", "The remaining notes are on the crystal's structure and ground state.", "The gap in r²SCAN is typically 20 to 30% too narrow, by our tests."], "caution": "Some of these results are doubtful; see the notes after them.", "values": {"net_doping_per_cm3": [1e+18, 1e+19, 1e+20, 1e+21], "seebeck_coefficient_microvolt_per_K": {"300 K": [720, 522, 325, 140], "600 K": [791, 592, 394, 199], "900 K": [825, 626, 428, 230]}, "seebeck_coefficient_with_scattering_by_density_of_states_microvolt_per_K": {"300 K": [668, 470, 276, 112], "600 K": [762, 564, 367, 179], "900 K": [804, 606, 408, 213]}, "seebeck_coefficient_by_axis_microvolt_per_K": {"a": {"300 K": [719, 521, 324, 140], "600 K": [791, 593, 395, 200], "900 K": [826, 628, 429, 232]}, "c": {"300 K": [721, 522, 326, 140], "600 K": [790, 592, 394, 198], "900 K": [823, 625, 427, 229]}}, "conductivity_over_relaxation_time_1e18_per_ohm_m_s": {"300 K": [0.021, 0.21, 2.0, 19], "600 K": [0.017, 0.17, 1.7, 17], "900 K": [0.015, 0.15, 1.5, 14]}, "conductivity_over_relaxation_time_by_axis_1e18_per_ohm_m_s": {"a": {"300 K": [0.015, 0.15, 1.5, 14], "600 K": [0.013, 0.13, 1.3, 12], "900 K": [0.011, 0.11, 1.1, 11]}, "c": {"300 K": [0.031, 0.31, 3.1, 29], "600 K": [0.026, 0.26, 2.6, 25], "900 K": [0.023, 0.23, 2.3, 22]}}, "fermi_level_below_the_valence_band_top_eV": {"300 K": [-0.15, -0.09, -0.03, 0.05], "600 K": [-0.36, -0.24, -0.12, 0.01], "900 K": [-0.59, -0.41, -0.23, -0.04]}, "conductivity_mass_in_electron_masses": {"300 K": [1.4, 1.4, 1.4, 1.5], "600 K": [1.6, 1.6, 1.6, 1.7], "900 K": [1.9, 1.9, 1.9, 1.9]}, "seebeck_mass_in_electron_masses": {"300 K": [5.8, 5.8, 5.8, 5.5], "600 K": [5.0, 5.0, 5.0, 4.8], "900 K": [4.3, 4.3, 4.3, 4.1]}, "highest_power_factor_over_relaxation_time_1e10_W_per_m_K2_s": {"300 K": 38, "600 K": 65, "900 K": 77}, "doping_at_that_power_factor_per_cm3": {"300 K": 7e+20, "600 K": 1e+21, "900 K": 1e+21}, "seebeck_coefficient_at_that_power_factor_microvolt_per_K": {"300 K": 163, "600 K": 199, "900 K": 230}, "gap_of_these_bands_eV": 3.27}, "structure": {"cell": {"a": 8.399, "c": 7.287}, "sites": [["K", "3a", 0, 0, 0], ["Li", "18g", 0.3448, 0, 0.5], ["Bi", "3b", 0, 0, 0.5], ["O", "18h", 0.1237, 0.8763, 0.6557]], "relaxed_in": "r²SCAN", "starting_structure": "a measured one from the Crystallography Open Database"}, "ground_state": {"method": "r²SCAN", "program": "dft", "energy_above_hull_meV_per_atom": 0, "magnetic_order": "none"}, "notes_on_the_results": {"notes": ["HSE06's levels were calculated at every k-point. A rough fit to them, from r²SCAN's bands, served only to choose the first of those k-points.", "The bands have a gap of 3.27 eV, against a gap of 2.36 eV in r²SCAN with spin–orbit coupling.", "Within 0.3 eV of their top, the valence bands have maxima at the zone-boundary point k = (0.5, 0.5, 0) (3 valleys), at the zone-boundary point k = (0.5, 0, 0.5) (3 valleys, 0.02 eV lower), at a point near k = (0.01, 0, 0.68) (2 valleys, 0.10 eV lower) and at Γ (one valley, 0.15 eV lower). Here k is in the reciprocal axes of the conventional cell. Valleys with a barrier of under 15 meV between them count as one. Where two bands cross, the interpolation can make the crossing look like a valley.", "The sums count the calculated bands' states within 1.2 eV of the band edges, with BoltzTraP2's limit on the Fermi function's argument (fd._FD_XMAX) set to 60. For the second set, our script finds the mean squared velocity at each energy in bins of 0.005 meV, on up to eight randomly shifted k-meshes.", "BoltzTraP2 interpolated the bands from 246 k-points that symmetry leaves distinct, and misses further points near the edges by about 1 meV. As a check, the sums were repeated with those further points in the interpolation, with other random shifts. That changes the given tables of Seebeck coefficients and conductivities by 1% or less, with a coefficient's size taken as at least 86 μV/K and at most 500.", "The highest power factor is sought among the dopings of 10¹⁷ to 10²¹ per cm³ that give the coefficient the carriers' own sign, and leave the Fermi level within 0.5 eV of the gap. At 600 and 900 K it is still rising at one of those limits."]}, "run_times": {"this_property": ["r²SCAN+SOC single point with band energies, 6 runs (14 atoms, 80 k-points): from 6 s (bands at 12 k-points) to 25 s (bands at 166 k-points) on 16 vCPUs (AMD EPYC), summing to 73 s.", "Gaussian-process model of a hybrid's correction to the bands, 4 runs: 1 to 2 s each on 4 vCPUs (Intel Xeon), summing to 6 s.", "HSE06+SOC single point with band energies, 3 runs (14 atoms, 54 k-points, light settings): from 74 s (bands at 12 k-points) to 1.8 min (bands at 18 k-points) on 16 vCPUs (AMD EPYC), summing to 4.5 min.", "HSE06+SOC single point with band energies, 4 runs (14 atoms, 54 k-points, light settings): from 2.7 min (bands at 30 k-points) to 11 min (bands at 106 k-points) on 16 vCPUs (Intel Xeon), summing to 27 min.", "BoltzTraP2, band interpolation and Boltzmann transport, 2 runs (14 atoms, 9 bands): 22 s (246 irreducible k-points) and 22 s (286 irreducible k-points) on 4 vCPUs (AMD EPYC).", "BoltzTraP2, band interpolation and search for valleys (14 atoms, 9 bands, 246 irreducible k-points): 4 s on 4 vCPUs (AMD EPYC).", "Together these used 8.7 vCPU-hours."]}}